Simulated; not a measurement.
{"formula": "Ba2Ti3O8", "space_group": "C2/m", "property": "lattice thermal conductivity", "of": {"temperature_K": 300}, "method": {"name": "harmonic phonons by finite displacements in r²SCAN", "program": "Our DFT code for the forces and phonopy 4.13 for the interpolation, with our own scripts for the force constants and sums", "known_error": "In our tests of r²SCAN, 11 of 136 crystals with a measured structure had an imaginary mode, and in 7 crystals whose lowest mode was at 20i to 73i cm⁻¹, VASP's lay within 9 cm⁻¹ of it."}, "notes": ["Wavevectors q are in the reciprocal axes of the conventional cell.", "The remaining notes are on the crystal's structure and ground state.", "In a wide-gap oxide of Ti, V, Nb, Ta, Mo or W, the gap in r²SCAN is typically 0 to 15% below the measured edge of absorption, by our tests."], "caution": "Some of these results are doubtful; see the notes after them.", "structure": {"cell": {"a": 12.451, "b": 6.184, "c": 5.179, "beta": 109.71}, "sites": [["Ba", "4i", 0.2776, 0, 0.8266], ["Ti", "2a", 0, 0, 0], ["Ti", "4h", 0, 0.264, 0.5], ["O", "4i", 0.09, 0, 0.3957], ["O", "4i", 0.4026, 0, 0.5192], ["O", "8j", 0.0881, 0.2157, 0.8802]], "relaxed_in": "r²SCAN", "starting_structure": "a calculated one from the Alexandria database"}, "values": {"conductivity_W_per_m_K": null}, "ground_state": {"method": "r²SCAN", "program": "our DFT code", "energy_above_hull_meV_per_atom": 77, "magnetic_order": "none"}, "notes_on_the_results": {"notes": ["No conductivity was calculated, since the Boltzmann equation needs every phonon to be real.", "There are imaginary modes at 5 of the 6 wavevectors that were calculated. The lowest calculated mode is 93i cm⁻¹ at q = (0, 0, 1/2). It has 67% of its kinetic energy on Ti and 31% on O. O moves furthest. So the crystal would distort at 0 K, unless zero-point motion prevents it. Heat can make such a structure stable, which harmonic phonons can't show."]}, "run_times": {"this_property": ["Our DFT code, r²SCAN single point, 27 runs (13 atoms, 96 k-points): 20 to 36 s each on 4 vCPUs (AMD EPYC), summing to 12 min.", "Our DFT code, r²SCAN single point, 79 runs (26 atoms, 48 k-points): 12 to 30 s each on 16 vCPUs (AMD EPYC), summing to 26 min.", "Our DFT code, r²SCAN DFPT permittivity and Born charges with their ground state (13 atoms, 48 k-points, further k-points of its own for the field's response): 13 s on 16 vCPUs (AMD EPYC).", "phonopy, phonon spectrum and thermal properties from given force constants (13 atoms): 7 s on 4 vCPUs (AMD EPYC).", "phonopy, phonon density of states from given force constants (13 atoms): 5 s on 4 vCPUs (AMD EPYC).", "Together these used 7.8 vCPU-hours."]}}